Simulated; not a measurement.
{"formula": "DyCuGe", "space_group": "P6_3mc", "property": "relaxed structure and ground state", "method": {"name": "rev-vdW-DF2", "program": "VASP 6.6.1", "in_general": "The crystal is relaxed with density functional theory in VASP, a plane-wave PAW code, using rev-vdW-DF2, a nonlocal van der Waals functional, with spin. DFT starts from a learned potential's guess (PET-MAD or PET-OMat) where that lies near the starting structure, and from the starting structure too where the guess goes far. A few collinear magnetic orders are tried wherever a moment survives, and the relaxation keeps the starting symmetry unless such an order lowers it. All this is at 0 K, for perfectly ordered crystals, without zero-point energy, spin–orbit coupling or a Hubbard U. VASP gives the energies, forces and stresses, and our own optimiser moves the atoms and the cell, with the stress corrected for the finite cutoff.", "caveats": ["Holding 4f in the core can leave false steps in formation energy against La and Lu, which keep it in the valence. We haven't measured them in rev-vdW-DF2. A frozen 4f shell overstates the lanthanides' contraction. In our r²SCAN tests against measured cells, insulators' volumes were typically 2% too large with Pr or Nd and 1 to 2% too small with Dy to Tm, against 0.5% too large with Y, La or Lu.", "Our PAW files hold the 4f electrons of Dy in the core, as those of a trivalent ion, so its 4f moments and levels are left out unless a method treats that shell by name."]}, "notes": ["Dy is calculated as trivalent, with its 4f electrons held in the core, so their moment and levels are left out.", "Holding 4f in the core can leave false steps in formation energy against La and Lu, which keep it in the valence. We haven't measured them in rev-vdW-DF2. A frozen 4f shell overstates the lanthanides' contraction. In our r²SCAN tests against measured cells, insulators' volumes were typically 2% too large with Pr or Nd and 1 to 2% too small with Dy to Tm, against 0.5% too large with Y, La or Lu."], "values": {"volume_Å3_per_atom": 18.6, "density_g_per_cm3": 8.89, "formation_energy_eV_per_atom": -0.725, "band_gap_eV": 0.0, "magnetic_order_without_4f_moments": "none"}, "structure": {"cell": {"a": 4.238, "c": 7.173}, "sites": [["Dy", "2a", 0, 0, 0], ["Cu", "2b", "1/3", "2/3", 0.217], ["Ge", "2b", "1/3", "2/3", 0.7744]], "relaxed_in": "rev-vdW-DF2", "starting_structure": "a calculated one from the Materials Project", "before_relaxation": {"space_group": "P6_3mc", "cell": {"a": 4.232, "c": 7.203}, "sites": [["Dy", "2a", 0, 0, 0], ["Cu", "2b", "1/3", "2/3", 0.2139], ["Ge", "2b", "1/3", "2/3", 0.7758]]}}, "notes_on_the_results": {"notes": ["Relaxed DyCuGe: space group P6_3mc, 6 atoms in the primitive cell, 18.60 Å³ per atom, 8.89 g/cm³", "Neighbours: Dy has 6 Cu (3 at 2.90 and 3 at 3.18 Å), 6 Ge (3 at 2.93 and 3 at 3.14 Å) and 2 Dy at 3.59 Å. Cu has 4 Ge (3 at 2.48 and 1 at 3.18 Å) and 6 Dy (3 at 2.90 and 3 at 3.18 Å). Ge has 4 Cu (3 at 2.48 and 1 at 3.18 Å) and 6 Dy (3 at 2.93 and 3 at 3.14 Å).", "Formation energy: −0.725 eV per atom, from hcp Dy (space group P6_3/mmc), fcc Cu (space group Fm-3m) and Ge (space group Fd-3m).", "Magnetism: no moments. No lower state came from starting with parallel spins. Dy's 4f moment is left out, since its 4f electrons are held in the core.", "Band gap (rev-vdW-DF2): none, so it is a metal. Its electrons could fill whole bands, but these overlap the next by at least 1.05 eV. The density of states at the Fermi level, averaged over about 0.1 eV, is 0.16 per eV per atom."]}, "run_times": {"this_calculation": ["The learned potential PET-OMat, first guess at the structure, which DFT may not use (6 atoms): 9 s on 4 vCPUs (Intel Xeon).", "VASP, rev-vdW-DF2 single point, 4 runs (6 atoms): from 31 s (320 k-points, light settings) to 76 s (75 k-points, spin-polarised, light settings) on 16 vCPUs, summing to 3.7 min.", "The learned potential PET-OMat, finite-difference Hessian to precondition DFT's relaxation (6 atoms): 9 s on 4 vCPUs (Intel Xeon).", "VASP, rev-vdW-DF2 relaxation (6 atoms, 196 k-points, 4 steps): 90 s on 16 vCPUs (AMD EPYC).", "VASP, rev-vdW-DF2 single point with band energies (6 atoms, 486 k-points, bands at 112 k-points): 75 s on 16 vCPUs (AMD EPYC).", "Together these used 1.7 vCPU-hours."]}}